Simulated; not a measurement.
{"formula": "Rb5IO6", "space_group": "C2/m", "property": "effective masses", "method": {"name": "r²SCAN without spin–orbit coupling or phonons, as the bare bands' conductivity masses, averaged over each edge's carriers at 300 K", "program": "The DFT code and BoltzTraP2 26.3.1", "known_error": "We have no test on bands as narrow as its holes', whose masses depend strongly on the functional, and whose real carriers often hop as small polarons, while in our tests the electrons' masses of 12 semiconductors were 8% off HSE06's."}, "notes": ["A carrier's mass is the harmonic mean over directions.", "The distance to the next band is the least at one k-point, among the states within 0.1 eV of the edge.", "Coordinates of k are in the reciprocal axes of the conventional cell.", "The remaining notes are on the crystal's structure and ground state.", "The gap in r²SCAN is typically 20 to 30% too narrow, by our tests."], "values": {"electron_mass_mₑ": 0.48, "electron_masses_by_direction_mₑ": {"at 8° from the normal to the ab plane": 0.43, "at 8° from a": 0.49, "along b": 0.52}, "electron_density_of_states_mass_mₑ": 0.47, "effective_density_of_conduction_states_at_300_K_per_cm3": 8.1e+18, "conduction_bottom_at": "Γ", "distance_to_the_next_conduction_band_eV": 2.99, "hole_mass_mₑ": 9.4, "hole_masses_by_direction_mₑ": {"at 5° from [101]": 5.4, "at 8° from [10−1]": 11, "along b": 23}, "hole_density_of_states_mass_mₑ": 18, "effective_density_of_valence_states_at_300_K_per_cm3": 1.9e+21, "valence_top_at": "zone-boundary point k = (0, 0, 0.5)", "distance_to_the_next_valence_band_eV": 0.01}, "structure": {"cell": {"a": 6.769, "b": 11.513, "c": 6.485, "beta": 110.78}, "sites": [["Rb", "2a", 0, 0, 0], ["Rb", "4g", 0, 0.3312, 0], ["Rb", "4h", 0, 0.1657, 0.5], ["I", "2d", 0, 0.5, 0.5], ["O", "4i", 0.3317, 0, 0.6826], ["O", "8j", 0.1774, 0.3824, 0.683]], "relaxed_in": "r²SCAN", "starting_structure": "a calculated one from the Alexandria database"}, "ground_state": {"method": "r²SCAN", "program": "dft", "energy_above_hull_meV_per_atom": 0, "magnetic_order": "none"}, "run_times": {"this_property": ["r²SCAN single point with band energies, 5 runs (12 atoms, 36 k-points): from 8 s (bands at 76 k-points) to 17 s (bands at 300 k-points) on 16 vCPUs (AMD EPYC), summing to 58 s.", "BoltzTraP2, band interpolation and Boltzmann transport (12 atoms, 4 bands, 436 irreducible k-points): 7 s on 4 vCPUs (AMD EPYC).", "Together these used 16 vCPU-minutes."]}}